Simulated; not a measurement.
{"formula": "MgPtF6", "space_group": "R-3", "property": "dielectric response", "method": {"name": "r²SCAN perturbation theory, at 0 K", "program": "dft", "known_error": "In our tests against measurements, in r²SCAN, electronic permittivities under 5, in transition metals' compounds, were typically 10% off (4 crystals), and static ones under 20 were 4% off (85, mostly measured at room temperature)."}, "notes": ["The indices and the reflectance, at normal incidence, hold well below the gap and above the vibrations, and the polarisability is by Clausius and Mossotti's relation. A single permittivity is a mean over directions, and the single index and the reflectance follow from the mean electronic permittivity. The principal indices are listed lowest first, and the birefringence is their spread.", "Tensors have x along a and y in the plane of a and b, and a Born tensor is that of the atom at its site's listed position, with a row for each direction of the field.", "The listed frequencies are harmonic, at Γ and transverse, with each degenerate set given once. Stability away from Γ wasn't calculated.", "The values leave out spin–orbit coupling.", "The remaining notes are on the crystal's structure and ground state.", "In our tests on compounds of Rh, Ir, Pd, Pt or Au with oxygen or a halogen, the gap in r²SCAN was typically 30 to 50% narrower than HSE06's, which may itself be too wide.", "With spin–orbit coupling a gap in r²SCAN is usually too narrow, so it needn't be nearer the real one than the gap without."], "values": {"static_permittivity": 4.51, "electronic_permittivity": 2.56, "ionic_permittivity": 1.95, "refractive_index": 1.6, "principal_refractive_indices": [1.592, 1.592, 1.612], "birefringence": 0.02, "reflectance_below_the_gap": 0.053, "electronic_polarisability_Å3_per_formula_unit": 7.99, "static_permittivity_tensor": [[4.34, 0, 0], [0, 4.34, 0], [0, 0, 4.84]], "electronic_permittivity_tensor": [[2.53, 0, 0], [0, 2.53, 0], [0, 0, 2.6]], "born_charges_e": [{"site": "Mg", "mean": 2.46, "tensor": [[2.35, -0.53, 0], [0.53, 2.35, 0], [0, 0, 2.68]]}, {"site": "Pt", "mean": 3.11, "tensor": [[3.13, 0.05, 0], [-0.05, 3.13, 0], [0, 0, 3.08]]}, {"site": "F", "mean": -0.93, "tensor": [[-0.92, -0.33, 0.48], [-0.49, -0.91, 0.5], [0.51, 0.42, -0.96]]}], "infrared_active_frequencies_cm-1": [223, 252, 259, 261, 382, 384, 580, 581], "permittivity_that_each_adds": [0.11, 0.27, 0.24, 0.04, 0.41, 0.2, 0.24, 0.43], "other_optical_frequencies_cm-1": [143, 222, 242, 262, 600, 636], "highest_polar_longitudinal_frequency_cm-1": 669}, "structure": {"cell": {"a": 4.985, "c": 13.666}, "sites": [["Mg", "3a", 0, 0, 0], ["Pt", "3b", 0, 0, 0.5], ["F", "18f", 0.0056, 0.3627, 0.2494]], "relaxed_in": "r²SCAN", "starting_structure": "a calculated one, made by putting other elements into a structure from the Materials Project or the Crystallography Open Database and relaxing it with the learned potential PET-OMat"}, "ground_state": {"method": "r²SCAN", "program": "dft", "energy_above_hull_meV_per_atom": 0, "magnetic_order": "none"}, "notes_on_the_results": {"notes": ["Of the 1.95 that the ions add to the mean permittivity, 0.43 comes from the vibration at 581 cm⁻¹ (kinetic energy 85% F and 14% Pt), 0.41 from that at 382 cm⁻¹ (51% Mg and 41% F) and 0.27 from that at 252 cm⁻¹ (67% F and 33% Mg). The lowest vibration that adds 0.1 or more is at 223 cm⁻¹ (95% F), and adds 0.11. The polar vibrations' mean frequency, weighted by what each adds and taken over inverse squares, is 339 cm⁻¹.", "The lowest optical vibration's kinetic energy is 100% F, and the highest one's 100% F.", "The structure's symmetry forbids piezoelectricity."]}, "run_times": {"this_property": ["r²SCAN DFPT Γ-point phonons, permittivity and Born charges with their ground state (8 atoms, 98 k-points, further k-points of its own for the field's response): 8 s on 16 vCPUs (AMD EPYC)."]}}